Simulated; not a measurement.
{"formula": "CaMgNiH4", "space_group": "P2_13", "property": "phonon spectrum", "method": {"name": "harmonic phonons by finite displacements in r²SCAN", "program": "The DFT code for the forces and phonopy 4.13 for the interpolation, with our own scripts for the force constants and sums", "known_error": "In our tests of r²SCAN on insulators without moments, the highest optical frequency at Γ, without any longitudinal shift, was typically 1.3% from the measured one (91 crystals) and the entropy at 298 K 1.2% (62), with nine in ten within about 6 and 4%, but one soft polar mode was 30% too low."}, "notes": ["The force constants are from frozen waves at 4 distinct wavevectors, on a superlattice that is at least 13 Å across.", "The LO–TO splitting is from Born charges and ε∞ found by perturbation theory with r²SCAN.", "The sums over the modes are given whether or not the crystal survives to each temperature, and leave out anharmonicity and thermal expansion.", "An instability between the calculated wavevectors could be missed, as could a weak one to a uniform strain.", "The Debye temperature is that of a Debye spectrum with the same mean frequency, and can lie far from the usual one, which rests on the sound waves.", "The dispersion's lines are in the reciprocal axes of the conventional cell, and run from Γ up to the wave that doubles the primitive cell. A point with * is interpolated, which is least sure for the lowest branches, and can make a real mode imaginary. At ζ = 0 the longitudinal modes have their shift for that direction.", "The remaining notes are on the crystal's structure and ground state.", "The gap in r²SCAN is typically 20 to 30% too narrow, by our tests."], "structure": {"cell": {"a": 6.697}, "sites": [["Ca", "4a", 0.3212, 0.3212, 0.3212], ["Mg", "4a", 0.6643, 0.6643, 0.6643], ["Ni", "4a", 0.0461, 0.0461, 0.0461], ["H", "4a", 0.9103, 0.9103, 0.9103], ["H", "12b", 0.0483, 0.561, 0.2407]], "relaxed_in": "r²SCAN", "starting_structure": "a calculated one from the Materials Project"}, "values": {"has_imaginary_modes": false, "highest_frequency_cm-1": 1670, "optical_frequencies_at_gamma_cm-1": [51, 74, 74, 74, 126, 142, 142, 142, 147, 147, 166, 166, 166, 168, 168, 178, 178, 178, 178, 203, 203, 203, 234, 234, 234, 291, 291, 291, 299, 299, 326, 326, 326, 489, 489, 489, 499, 499, 499, 510, 510, 563, 563, 563, 587, 691, 691, 691, 707, 707, 722, 722, 722, 769, 769, 769, 821, 860, 860, 860, 870, 870, 870, 873, 873, 1558, 1558, 1558, 1559, 1609, 1609, 1619, 1619, 1619, 1624, 1624, 1624, 1652, 1652, 1652, 1670], "frequencies_at_zone_boundary_cm-1": {"X": [59, 59, 72, 72, 91, 91, 107, 107, 130, 130, 138, 138, 159, 159, 164, 164, 177, 177, 183, 183, 190, 190, 202, 202, 209, 209, 241, 241, 291, 291, 297, 297, 314, 314, 329, 329, 478, 478, 493, 493, 508, 508, 519, 519, 569, 569, 576, 576, 698, 698, 700, 700, 712, 712, 730, 730, 764, 764, 798, 798, 864, 864, 865, 865, 869, 869, 877, 877, 1558, 1558, 1572, 1572, 1610, 1610, 1613, 1613, 1619, 1619, 1631, 1631, 1651, 1651, 1662, 1662], "M": [74, 74, 77, 77, 99, 99, 107, 107, 130, 130, 142, 142, 153, 153, 164, 164, 179, 179, 181, 181, 199, 199, 200, 200, 210, 210, 231, 231, 287, 287, 295, 295, 318, 318, 326, 326, 480, 480, 492, 492, 505, 505, 521, 521, 573, 573, 573, 573, 693, 693, 700, 700, 720, 720, 728, 728, 770, 770, 795, 795, 857, 857, 867, 867, 874, 874, 874, 874, 1557, 1557, 1572, 1572, 1606, 1606, 1612, 1612, 1617, 1617, 1636, 1636, 1656, 1656, 1658, 1658], "R": [85, 85, 85, 85, 114, 114, 114, 114, 121, 121, 121, 121, 168, 168, 168, 168, 170, 170, 170, 170, 199, 199, 199, 199, 224, 224, 224, 224, 289, 289, 289, 289, 323, 323, 323, 323, 489, 489, 489, 489, 508, 508, 508, 508, 571, 571, 571, 571, 695, 695, 695, 695, 724, 724, 724, 724, 783, 783, 783, 783, 860, 860, 860, 860, 876, 876, 876, 876, 1559, 1559, 1559, 1559, 1604, 1604, 1604, 1604, 1633, 1633, 1633, 1633, 1658, 1658, 1658, 1658]}, "dispersion_cm-1": {"(ζ, 0, 0)": {"ζ = 0": [0, 0, 0, 51, 74, 74, 101, 126, 142, 142, 142, 147, 147, 166, 166, 167, 168, 168, 178, 178, 178, 201, 203, 203, 205, 234, 234, 244, 291, 291, 299, 299, 312, 326, 326, 331, 489, 489, 489, 499, 499, 500, 510, 510, 563, 563, 577, 587, 691, 691, 706, 707, 707, 722, 722, 726, 769, 769, 769, 821, 860, 860, 860, 870, 870, 873, 873, 884, 1558, 1558, 1559, 1578, 1609, 1609, 1619, 1619, 1620, 1624, 1624, 1627, 1652, 1652, 1653, 1670], "ζ = 1/4*": [40, 42, 59, 70, 72, 86, 97, 120, 124, 134, 142, 145, 155, 164, 165, 169, 175, 179, 179, 180, 184, 194, 199, 204, 204, 226, 238, 243, 290, 294, 296, 299, 312, 321, 328, 331, 479, 489, 491, 494, 503, 509, 510, 517, 564, 567, 574, 584, 692, 694, 703, 705, 709, 717, 728, 728, 763, 768, 781, 814, 860, 862, 862, 869, 871, 872, 873, 882, 1557, 1559, 1564, 1577, 1609, 1610, 1615, 1617, 1620, 1620, 1628, 1630, 1651, 1653, 1655, 1668], "ζ = 1/2": [59, 59, 72, 72, 91, 91, 107, 107, 130, 130, 138, 138, 159, 159, 164, 164, 177, 177, 183, 183, 190, 190, 202, 202, 209, 209, 241, 241, 291, 291, 297, 297, 314, 314, 329, 329, 478, 478, 493, 493, 508, 508, 519, 519, 569, 569, 576, 576, 698, 698, 700, 700, 712, 712, 730, 730, 764, 764, 798, 798, 864, 864, 865, 865, 869, 869, 877, 877, 1558, 1558, 1572, 1572, 1610, 1610, 1613, 1613, 1619, 1619, 1631, 1631, 1651, 1651, 1662, 1662]}, "(ζ, ζ, 0)": {"ζ = 0": [0, 0, 0, 51, 74, 74, 101, 126, 142, 142, 142, 147, 147, 166, 166, 167, 168, 168, 178, 178, 178, 201, 203, 203, 205, 234, 234, 244, 291, 291, 299, 299, 312, 326, 326, 331, 489, 489, 489, 499, 499, 500, 510, 510, 563, 563, 577, 587, 691, 691, 706, 707, 707, 722, 722, 726, 769, 769, 769, 821, 860, 860, 860, 870, 870, 873, 873, 884, 1558, 1558, 1559, 1578, 1609, 1609, 1619, 1619, 1620, 1624, 1624, 1627, 1652, 1652, 1653, 1670], "ζ = 1/4*": [53, 56, 66, 77, 80, 87, 106, 119, 124, 128, 137, 145, 154, 158, 166, 172, 174, 176, 180, 185, 188, 193, 200, 204, 206, 223, 234, 241, 288, 293, 294, 297, 313, 320, 328, 328, 479, 486, 490, 494, 500, 512, 513, 519, 566, 568, 575, 582, 691, 696, 701, 704, 711, 719, 727, 729, 764, 769, 785, 809, 858, 863, 864, 866, 870, 872, 874, 881, 1557, 1559, 1566, 1577, 1608, 1608, 1614, 1615, 1617, 1620, 1631, 1633, 1652, 1654, 1656, 1666], "ζ = 1/2": [74, 74, 77, 77, 99, 99, 107, 107, 130, 130, 142, 142, 153, 153, 164, 164, 179, 179, 181, 181, 199, 199, 200, 200, 210, 210, 231, 231, 287, 287, 295, 295, 318, 318, 326, 326, 480, 480, 492, 492, 505, 505, 521, 521, 573, 573, 573, 573, 693, 693, 700, 700, 720, 720, 728, 728, 770, 770, 795, 795, 857, 857, 867, 867, 874, 874, 874, 874, 1557, 1557, 1572, 1572, 1606, 1606, 1612, 1612, 1617, 1617, 1636, 1636, 1656, 1656, 1658, 1658]}, "(ζ, ζ, ζ)": {"ζ = 0": [0, 0, 0, 51, 74, 74, 101, 126, 142, 142, 142, 147, 147, 166, 166, 167, 168, 168, 178, 178, 178, 201, 203, 203, 205, 234, 234, 244, 291, 291, 299, 299, 312, 326, 326, 331, 489, 489, 489, 499, 499, 500, 510, 510, 563, 563, 577, 587, 691, 691, 706, 707, 707, 722, 722, 726, 769, 769, 769, 821, 860, 860, 860, 870, 870, 873, 873, 884, 1558, 1558, 1559, 1578, 1609, 1609, 1619, 1619, 1620, 1624, 1624, 1627, 1652, 1652, 1653, 1670], "ζ = 1/4*": [62, 65, 71, 82, 83, 91, 111, 121, 124, 126, 139, 143, 147, 159, 164, 172, 172, 172, 183, 184, 187, 197, 202, 203, 211, 217, 232, 239, 287, 292, 293, 295, 314, 321, 326, 328, 480, 486, 488, 497, 498, 509, 515, 520, 567, 569, 574, 580, 691, 696, 698, 703, 714, 720, 727, 729, 766, 772, 786, 805, 858, 861, 863, 867, 869, 874, 875, 880, 1556, 1558, 1566, 1575, 1606, 1608, 1611, 1612, 1620, 1622, 1632, 1635, 1653, 1655, 1656, 1665], "ζ = 1/2": [85, 85, 85, 85, 114, 114, 114, 114, 121, 121, 121, 121, 168, 168, 168, 168, 170, 170, 170, 170, 199, 199, 199, 199, 224, 224, 224, 224, 289, 289, 289, 289, 323, 323, 323, 323, 489, 489, 489, 489, 508, 508, 508, 508, 571, 571, 571, 571, 695, 695, 695, 695, 724, 724, 724, 724, 783, 783, 783, 783, 860, 860, 860, 860, 876, 876, 876, 876, 1559, 1559, 1559, 1559, 1604, 1604, 1604, 1604, 1633, 1633, 1633, 1633, 1658, 1658, 1658, 1658]}}, "density_of_states": {"bin_width_cm-1": 100, "percent_of_modes": [7, 20, 12, 5, 5, 9, 3, 10, 10, 0, 0, 0, 0, 0, 0, 5, 14]}, "mean_frequency_cm-1": 650, "mean_frequency_by_element_cm-1": {"Ca": 149, "Mg": 253, "Ni": 192, "H": 989}, "debye_temperature_of_the_mean_frequency_K": 1247, "widest_gap_cm-1": 672, "branch_groups": [{"branches": 28, "range_cm-1": [0, 244], "kinetic_energy_percent": {"Ca": 41, "Ni": 38, "Mg": 19}}, {"branches": 4, "range_cm-1": [287, 299], "kinetic_energy_percent": {"Mg": 80, "Ni": 16}}, {"branches": 4, "range_cm-1": [312, 331], "kinetic_energy_percent": {"Mg": 83, "Ni": 10}}, {"branches": 8, "range_cm-1": [477, 521], "kinetic_energy_percent": {"H": 99}}, {"branches": 4, "range_cm-1": [562, 587], "kinetic_energy_percent": {"H": 98}}, {"branches": 8, "range_cm-1": [690, 730], "kinetic_energy_percent": {"H": 99}}, {"branches": 4, "range_cm-1": [763, 821], "kinetic_energy_percent": {"H": 99}}, {"branches": 8, "range_cm-1": [857, 884], "kinetic_energy_percent": {"H": 99}}, {"branches": 4, "range_cm-1": [1556, 1578], "kinetic_energy_percent": {"H": 99}}, {"branches": 8, "range_cm-1": [1604, 1636], "kinetic_energy_percent": {"H": 99}}, {"branches": 4, "range_cm-1": [1651, 1670], "kinetic_energy_percent": {"H": 100}}], "zero_point_energy_meV_per_atom": 120.9, "vibrational_free_energy_meV_per_atom": {"50 K": 121, "100 K": 119, "200 K": 112, "298 K": 99, "600 K": 32, "1000 K": -104}, "vibrational_entropy_J_per_K_mol_atoms": {"50 K": 1.1, "100 K": 4.2, "200 K": 10.1, "298 K": 15.1, "600 K": 27.0, "1000 K": 37.8}, "isochoric_heat_capacity_J_per_K_mol_atoms": {"50 K": 2.6, "100 K": 6.3, "200 K": 11.0, "298 K": 14.2, "600 K": 19.6, "1000 K": 22.4}, "isochoric_specific_heat_at_298_K_J_per_g_K": 0.782, "mean_on_site_force_constant_N_per_m": {"Ca": 65, "Mg": 106, "Ni": 242, "H": 70}, "rms_displacement_along_one_axis_at_298_K_Å": {"Ca": 0.126, "Mg": 0.101, "Ni": 0.087, "H": 0.167}, "rms_displacement_along_one_axis_at_0_K_Å": {"Ca": 0.059, "Mg": 0.058, "Ni": 0.044, "H": 0.147}}, "ground_state": {"method": "r²SCAN", "program": "dft", "energy_above_hull_meV_per_atom": 0, "magnetic_order": "none"}, "notes_on_the_results": {"notes": ["The optical frequencies at Γ are without the shift of the longitudinal modes, which takes none above the highest.", "The zone's boundary is listed only where a wave doubles the cell. The softest mode there has 76% of its kinetic energy on Ca and 15% on Mg. Ca moves furthest."]}, "run_times": {"this_property": ["r²SCAN single point (28 atoms, 128 k-points): 40 s on 4 vCPUs (AMD EPYC).", "r²SCAN single point, 63 runs: from 19 s (28 atoms, 128 k-points) to 72 s (56 atoms, 64 k-points) on 16 vCPUs, summing to 48 min.", "r²SCAN DFPT permittivity and Born charges with their ground state (28 atoms, 54 k-points, further k-points of its own for the field's response): 12 s on 16 vCPUs (AMD EPYC).", "phonopy, phonon spectrum and thermal properties from given force constants (28 atoms): 3 s on 4 vCPUs (AMD EPYC).", "phonopy, phonon density of states from given force constants (28 atoms): 2 s on 4 vCPUs (AMD EPYC).", "phonopy, phonon dispersion from given force constants (28 atoms): 2 s on 4 vCPUs (AMD EPYC).", "Together these used 13 vCPU-hours."]}}